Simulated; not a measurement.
{"formula": "C8H18Cl3FeN2O6", "space_group": "C2", "property": "Bader charges", "method": {"name": "r²SCAN+U+rVV10 (U = 2.5 eV on Fe), with Bader's analysis of the density", "program": "our DFT code", "known_error": "In our tests on over 100 crystals, our DFT code's and VASP's mean charges of an element differed by 0.01 e in the median, and by about 0.3 e at most, in perchlorates, where our DFT code's match a calculation with all the electrons."}, "notes": ["Sites are numbered by element in the order of the structure's list, and are given only where an element's atoms differ by 0.05 e or more.", "A Bader charge is not an oxidation state: in a salt it's usually smaller, and in an alloy it also counts how the atoms share the space.", "Our own script averages the atoms' charges, and gives any maximum of the density on a bond between two like atoms of a non-metal or metalloid to those atoms.", "The remaining notes are on the crystal's structure and ground state.", "In our tests on oxides, the gap in r²SCAN with a U missed measured ones by 0.5 eV on average, and was about as often too wide as too narrow.", "r²SCAN+U+rVV10 can choose the wrong magnetic order, or give one to a crystal that really has none."], "caution": "The crystal's structure or ground state is in some doubt; see the notes after the results.", "values": {"mean_charges_e": {"N": -1.09, "H": 0.27, "Fe": 1.9, "C": 0.63, "O": -1.26, "Cl": -0.7}, "charges_of_unlike_sites_e": {"H1": 0.1, "H2": 0.11, "H3": 0.63, "H4": 0.11, "H5": 0.09, "H6": 0.1, "H7": 0.1, "H8": 0.66, "H9": 0.53, "C1": 0.26, "C2": 1.75, "C3": 0.25, "C4": 0.26, "Cl1": -0.76, "Cl2": -0.67}, "mean_basin_volumes_Å3": {"N": 8.8, "H": 4.3, "Fe": 8.1, "C": 7.2, "O": 16.1, "Cl": 33.5}}, "structure": {"cell": {"a": 9.712, "b": 9.424, "c": 8.297, "beta": 108.91}, "sites": [["N", "4c", 0.1266, -0.0004, 0.6012], ["H", "4c", 0.0219, -0.0111, 0.7868], ["H", "4c", 0.0752, 0.1617, 0.7445], ["H", "4c", 0.0789, 0.5454, 0.7281], ["H", "4c", 0.1076, 0.7859, 0.6617], ["H", "4c", 0.1442, 0.816, 0.4671], ["H", "4c", 0.137, 0.1965, 0.4885], ["H", "4c", 0.2106, 0.0502, 0.4051], ["H", "4c", 0.2113, 0.6391, 0.8537], ["H", "4c", 0.2312, 0.9959, 0.6892], ["Fe", "2a", 0, 0.6261, 0], ["C", "4c", 0.0269, 0.0623, 0.6874], ["C", "4c", 0.0725, 0.3325, 0.0758], ["C", "4c", 0.0816, 0.8507, 0.5477], ["C", "4c", 0.1218, 0.086, 0.4482], ["O", "4c", 0.1116, 0.6044, 0.8329], ["O", "4c", 0.1183, 0.4563, 0.1322], ["O", "4c", 0.1313, 0.2192, 0.1314], ["Cl", "2b", 0, 0.4479, 0.5], ["Cl", "4c", 0.1705, 0.7857, 0.1583]], "relaxed_in": "r²SCAN+U+rVV10 (U = 2.5 eV on Fe)", "starting_structure": "a measured one from the Crystallography Open Database"}, "ground_state": {"method": "r²SCAN+U+rVV10", "program": "our DFT code", "energy_above_hull_meV_per_atom": 156, "magnetic_order": "ferromagnetic", "kind_of_order_is_decided_in_this_method": false}, "notes_on_the_results": {"notes": ["The remaining notes are on the crystal's structure and ground state.", "Its volume ends 5% smaller than in the measured structure from which it began. The calculation leaves out thermal and zero-point expansion.", "The magnetic order is undecided, since the lowest states are too close to rank with confidence."]}, "run_times": {"this_property": ["Our DFT code, r²SCAN+U+rVV10 single point with Bader charges (38 atoms, 128 k-points, spin-polarised): 73 s on 16 vCPUs (AMD EPYC)."]}}